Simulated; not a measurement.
{"formula": "C17H15NNiO5S", "space_group": "P-1", "property": "refractive index and optical absorption", "method": {"name": "r²SCAN+rVV10 by independent particles, moved to HSE06's gap, without excitons, local fields, phonons or spin–orbit coupling", "program": "dft", "known_error": "We have no test on magnets, and in our tests on 54 other crystals with direct gaps over 1.2 eV, it missed the refractive index measured below the gap by 3% on average."}, "notes": ["In a magnet one shift for all transitions is crude, and those within an ion's own shell, which colour many such crystals, are missing. Local fields would lower the index and the absorption most for light polarised perpendicular to its chains.", "The onsets share the error of HSE06's gap. In our tests on 44 magnetic insulators of 3d metals, HSE06 missed the measured gap, mostly an edge of absorption, by 0.7 eV on average, and was usually too wide.", "The remaining notes are on the crystal's structure and ground state.", "Without a U, the gap in r²SCAN+rVV10 of a compound with moments on an open d shell can be several times too narrow.", "r²SCAN+rVV10 can choose the wrong magnetic order, or give one to a crystal that really has none."], "caution": "Some of these results are doubtful; see the notes after them.", "structure": {"cell": {"a": 8.46, "b": 9.79, "c": 10.606, "alpha": 72.25, "beta": 82.23, "gamma": 72.42}, "sites": [["N", "2i", 0.089, 0.1809, 0.3843], ["H", "2i", 0.0294, 0.6233, 0.5689], ["H", "2i", 0.0458, 0.9566, 0.6365], ["H", "2i", 0.0235, 0.6524, 0.8583], ["H", "2i", 0.0726, 0.9699, 0.905], ["H", "2i", 0.1215, 0.2321, 0.9687], ["H", "2i", 0.111, 0.0708, 0.2383], ["H", "2i", 0.1678, 0.9528, 0.3992], ["H", "2i", 0.2363, 0.2841, 0.444], ["H", "2i", 0.3056, 0.4777, 0.8898], ["H", "2i", 0.3182, 0.7761, 1.0077], ["H", "2i", 0.3184, 0.0878, 0.472], ["H", "2i", 0.3247, 0.209, 0.3095], ["H", "2i", 0.373, 0.9514, 0.222], ["H", "2i", 0.4363, 0.4166, 0.1063], ["H", "2i", 0.4012, 0.1852, 0.0549], ["Ni", "2i", 0.3814, 0.582, 0.5472], ["C", "2i", -0.0019, 0.3076, 0.9525], ["C", "2i", 0.0481, 0.7161, 0.5964], ["C", "2i", 0.0749, 0.662, 0.1675], ["C", "2i", 0.0845, 0.6271, 0.9495], ["C", "2i", 0.0802, 0.0539, 0.3445], ["C", "2i", 0.1947, 0.9878, 0.88], ["C", "2i", 0.2094, 0.1216, 0.7894], ["C", "2i", 0.2345, 0.5595, 0.1875], ["C", "2i", 0.2417, 0.5267, -0.0319], ["C", "2i", 0.2516, 0.1913, 0.4031], ["C", "2i", 0.3136, 0.493, 0.0874], ["C", "2i", 0.3331, 0.8781, 0.9368], ["C", "2i", 0.3293, 0.5256, 0.3065], ["C", "2i", 0.3678, 0.1424, 0.7519], ["C", "2i", 0.4017, 0.2795, 0.6557], ["C", "2i", 0.4899, 0.8996, 0.9007], ["C", "2i", 0.5063, 0.0297, 0.8079], ["O", "2i", 0.19, 0.7237, 0.608], ["O", "2i", 0.258, 0.5845, 0.3979], ["O", "2i", 0.31, 0.4054, 0.6626], ["O", "2i", 0.4733, 0.7428, 0.4233], ["O", "2i", 0.4761, 0.442, 0.3092], ["S", "2i", 0.0274, 0.2484, 0.7106]], "relaxed_in": "r²SCAN+rVV10", "starting_structure": "a measured one from the Crystallography Open Database"}, "values": {"refractive_index_at_long_wavelengths": 1.76, "electronic_permittivity": 3.09, "refractive_index_at_589_nm": 1.8, "refractive_index_at_589_nm_by_polarisation": {"at 24° from b": 1.67, "nearly perpendicular to the ab plane": 1.77, "at 41° from a": 1.94}, "birefringence_at_long_wavelengths": 0.249, "birefringence_at_589_nm": 0.276, "abbe_number": 26, "onset_of_direct_absorption_at_1_per_μm_eV": 4.15, "onset_above_band_gap_eV": 0.7, "onset_of_direct_absorption_at_10_per_μm_eV": 4.68, "direct_absorption_at_589_nm_per_μm": 0, "efficiency_of_an_ideal_solar_cell_0.5_μm_thick_by_direct_absorption_percent": 0.2}, "ground_state": {"method": "r²SCAN+rVV10", "program": "dft", "energy_above_hull_meV_per_atom": 205, "magnetic_order": "antiferromagnetic"}, "notes_on_the_results": {"notes": ["Every transition is moved up by 1.57 eV, which makes the least direct gap 3.47 eV, as in HSE06. That is also its band gap, to within 0.02 eV.", "The transition across r²SCAN+rVV10's least direct gap, at Γ, is forbidden or nearly so: its Kane energy 2|p|²/m is under 0.01 eV. The first transition at that point whose mean Kane energy is 1 eV or more lies 2.10 eV higher.", "Direct absorption that is under 1 per μm, but can still matter in a thick piece, begins at the least direct gap of 3.47 eV.", "Some polarisation reaches 1 per μm at 4.06 eV, but from 4.24 to 4.48 eV none does, and only at 4.62 eV do they all. The first polarisation lies at 55° from b and the last at 43° from c, 83° apart. In between, the strongest absorption falls back to 0.00 per μm, at 4.36 eV.", "Up to 10 eV, the mean ε₂, smoothed by 0.1 eV, has peaks of 2.2 at 4.8 eV, 4.0 at 6.2 eV, 3.6 at 7.0 eV and 1.5 at 9.2 eV.", "A weaker band lies below the main absorption, and the onset at 1 per μm may be either's.", "The remaining notes are on the crystal's structure and ground state.", "Its volume ends 8% smaller and its cell's b ends 7% shorter than in the measured structure from which it began. The calculation leaves out thermal and zero-point expansion."]}, "run_times": {"this_property": ["HSE06 single point with band energies (80 atoms, 12 k-points, bands at 6 k-points, spin-polarised): 2.2 min on 32 vCPUs (AMD EPYC).", "r²SCAN+rVV10 single point with independent-particle optics (80 atoms, 60 k-points, 345 bands, k·p interpolation between the k-points, spin-polarised): 6.3 min on 16 vCPUs (AMD EPYC).", "r²SCAN+rVV10 single point with independent-particle optics (80 atoms, 60 k-points, 1 k-point for the optics, 113 empty bands, spin-polarised): 9.2 min on 16 vCPUs (AMD EPYC).", "Together these used 5.3 vCPU-hours."]}}